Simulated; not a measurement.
{"formula": "Cs2RbSn2F7", "space_group": "C2/m", "property": "relaxed structure and formation energy", "method": {"name": "r²SCAN", "program": "dft", "known_error": "On oxides and halides in our tests, it missed measured formation enthalpies by 0.07 eV per atom and volumes by 1% on average. Its competing phases and elements may have used any of our builds. Put on one zero, their energies agreed within 0.13 meV per atom in nine of ten, but about one magnetic run in fifty ended in another state."}, "notes": ["The values with spin–orbit coupling rest on a further run, with no atom moved. All the others leave it out.", "The hull is built from a list of measured and predicted phases of these elements, in the same method. Most of those were relaxed by a learned potential and then loosely by DFT, which in a few left the potential's cell as it was.", "A label such as F1 counts that element's sites, in the structure's order.", "The formation energy is relative to bcc Cs, bcc Rb, grey Sn and F₂ molecules.", "Our list of phases has no other structure of this formula, so none was compared.", "The gap of a halide in r²SCAN is typically 25 to 35% too narrow, by our tests."], "structure": {"cell": {"a": 7.002, "b": 7.092, "c": 11.57, "beta": 102.77}, "sites": [["Cs", "4i", 0.1582, 0, 0.3582], ["Rb", "2a", 0, 0, 0], ["Sn", "4i", 0.4185, 0, 0.8015], ["F", "2b", 0, 0.5, 0], ["F", "4i", 0.2365, 0, 0.6128], ["F", "8j", 0.22, 0.1988, 0.8304]], "relaxed_in": "r²SCAN", "before_relaxation": {"source": "a calculated one from the Alexandria database", "space_group": "C2/m", "cell": {"a": 6.746, "b": 7.257, "c": 12.154, "beta": 103.78}, "sites": [["Cs", "4i", 0.1692, 0, 0.3656], ["Rb", "2a", 0, 0, 0], ["Sn", "4i", 0.4167, 0, 0.8039], ["F", "2b", 0, 0.5, 0], ["F", "4i", 0.2596, 0, 0.6109], ["F", "8j", 0.1926, 0.1974, 0.8204]]}}, "values": {"formation_energy_eV_per_atom": -2.674, "energy_above_hull_meV_per_atom": 66, "cohesive_energy_eV_per_atom": 3.91, "band_gap_eV": 3.67, "gap_is_direct": false, "least_direct_gap_eV": 3.78, "density_g_per_cm3": 4.28, "volume_Å3_per_atom": 23.35, "magnetic_order": "none", "formation_energy_with_spin_orbit_eV_per_atom": -2.67, "band_gap_with_spin_orbit_eV": 3.67, "least_direct_gap_with_spin_orbit_eV": 3.76, "dimensions_of_bonding": 3, "is_polar": false, "nearest_neighbours_Å": {"Sn–F": 2.06, "Cs–F": 2.86, "Rb–F": 3.09}, "neighbours": {"Cs": "8 F (2 at 2.86 to 2.87 and 6 at 3.30 to 3.62 Å, the nearest two 81° apart) [1 more F at 4.18 Å]", "Rb": "12 F at 3.09 to 3.55 Å [distorted RbF₁₂ cuboctahedron]", "Sn": "4 F (2 at 2.06, 1 at 2.24 and 1 at 2.27 Å) [SnF₄, all to one side, with angles of 82, 84, 86 and 161°]", "F1": "2 Sn at 2.24 Å (180° apart) and 4 Rb (2 at 3.50 and 2 at 3.55 Å)", "F2": "1 Sn at 2.27 Å and 4 Cs (1 at 2.86, 1 at 2.87 and 2 at 3.62 Å)", "F3": "1 Sn at 2.06 Å, 2 Rb at 3.09 and 3.25 Å and 2 Cs at 3.30 and 3.35 Å"}, "shortest_distances_of_other_pairs_Å": {"Cs–Sn": 3.82}, "lowest_mixture_of_other_formulas": [{"formula": "Cs2SnF6", "space_group": "P-3m1", "share_of_atoms": 0.75, "formation_energy_eV_per_atom": -3.016, "structure_is_from": "the Materials Project"}, {"formula": "RbF", "space_group": "Fm-3m", "share_of_atoms": 0.167, "formation_energy_eV_per_atom": -2.87, "structure_is_from": "the Materials Project"}, {"formula": "Sn", "share_of_atoms": 0.083}], "energy_above_that_mixture_meV_per_atom": 66}, "notes_on_the_results": {"notes": ["DFT reaches this structure both by itself and after a learned potential has taken the relaxation's first steps. No distortion of lower symmetry was looked for, except any that an order of spins or orbitals brings, so the crystal may be unstable against one.", "Through its 4 F, Sn shares a corner with 1 Sn (Sn–F–Sn 180°). That count leaves out Cs and Rb.", "No moments survive from a start with parallel spins.", "The band gap is indirect, from the zone-boundary point k = (0, 1, 0) to Γ. The least direct gap lies at the zone-boundary point k = (1, 0, −0.5). Here k is in the reciprocal axes of the conventional cell."]}, "run_times": {"relaxation_and_ground_state": ["The learned potential PET-MAD, first guess at the structure, which DFT may not use (12 atoms): 12 s on 4 vCPUs (Intel Xeon).", "r²SCAN single point, 4 runs (12 atoms): from 8 s (24 k-points) to 33 s (147 k-points) on 4 vCPUs (Intel Xeon), summing to 86 s.", "r²SCAN relaxation, 2 runs (12 atoms): 10 s (48 k-points, 7 steps) and 12 s (45 k-points, 9 steps) on 16 vCPUs (Intel Xeon).", "r²SCAN relaxation (12 atoms, 24 k-points, 5 steps): 16 s on 4 vCPUs (Intel Xeon).", "r²SCAN single point with band energies (12 atoms, 48 k-points, bands at 76 k-points): 19 s on 16 vCPUs (Intel Xeon).", "r²SCAN single point with band energies (12 atoms, 48 k-points, bands at 26 k-points): 23 s on 4 vCPUs (Intel Xeon).", "r²SCAN+SOC single point with band energies (12 atoms, 24 k-points, bands at 11 k-points): 12 s on 16 vCPUs (Intel Xeon).", "Together these used 23 vCPU-minutes."]}}